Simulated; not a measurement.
{"formula": "Li5VO4", "space_group": "P-1", "property": "magnetic ground state among collinear orders", "method": {"name": "r²SCAN+U (U = 1 eV on V)", "program": "dft", "known_error": "On oxides and halides with a U in our tests, it told rightly whether a magnet has a net moment or is an antiferromagnet in 158 of 184, missed measured ordered moments by 0.3 μB on average, and gave an order to 10 of 11 that really have none. Its competing phases and elements may have used any of our builds. Put on one zero, their energies agreed within 0.13 meV per atom in nine of ten, but about one magnetic run in fifty ended in another state."}, "notes": ["The moments are spins alone, and a site's is that within a sphere whose radius is about 0.4 of its atom's shortest bond.", "In our tests on oxides, the gap in r²SCAN with a U missed measured ones by 0.5 eV on average, and was about as often too wide as too narrow.", "With a U, an order of the d orbitals can distort a crystal far more than it really does."], "caution": "Some of these results are doubtful; see the notes after them.", "structure": {"cell": {"a": 3.106, "b": 5.05, "c": 5.261, "alpha": 88.12, "beta": 88.49, "gamma": 88.94}, "sites": [["Li", "1a", 0, 0, 0], ["Li", "2i", 0.0057, 0.6224, 0.6753], ["Li", "2i", 0.4966, 0.6575, 0.1522], ["V", "1f", 0.5, 0, 0.5], ["O", "2i", 0.0128, 0.225, 0.6595], ["O", "2i", 0.4962, 0.7554, 0.8101]], "relaxed_in": "r²SCAN+U (U = 1 eV on V)", "starting_structure": "a calculated one from the Open Quantum Materials Database"}, "values": {"magnetic_order": "antiferromagnetic", "kind_of_order_is_decided_in_this_method": true, "net_moment_μB_per_formula_unit": 0.0, "site_moments_μB": {"V": [1.53, -1.53]}, "list_of_orders": [{"order": "the ground state's order (spins opposed in all of the V–V pairs at 3.13 Å, none at 5.03 Å and none at 5.26 Å)", "energy_meV_per_magnetic_atom": -24}, {"order": "spins opposed in all of the V–V pairs at 3.13 Å, all at 5.03 Å and none at 5.26 Å", "energy_meV_per_magnetic_atom": -24}, {"order": "spins opposed in all of the V–V pairs at 3.13 Å, half at 5.03 Å and none at 5.26 Å", "energy_meV_per_magnetic_atom": -24}, {"order": "spins opposed in all of the V–V pairs at 3.13 Å, half at 5.03 Å and half at 5.26 Å", "energy_meV_per_magnetic_atom": -23}, {"order": "parallel spins", "energy_meV_per_magnetic_atom": 0}]}, "ground_state": {"method": "r²SCAN+U", "program": "dft", "energy_above_hull_meV_per_atom": 29}, "notes_on_the_results": {"notes": ["By their coarse meshes of k-points, the list's energies can be several meV off.", "The crystal's relaxation began in space group P2/m with 10 atoms in the primitive cell, and didn't keep that symmetry.", "Spins are opposed in all of the V–V pairs at 3.11 Å. The spins form alternating (100) layers, 3.1 Å apart.", "This is the lowest state found from 14 collinear starts. The list's distances and energies, per V, are from rougher runs with fewer k-points, on the structure relaxed from parallel spins. With the two compared states relaxed and with the full k-points, this state lies 27 meV per V below parallel spins. The list leaves out further states, from −23 up.", "The electrons with a U may settle in several states, and this is the lowest that a search found in this cell. The orbitals with a U have less symmetry than the starting structure, and the atoms were free to follow."]}}